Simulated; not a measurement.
{"formula": "CuGa4AlTe8", "space_group": "P-42m", "property": "surface energy and band edges", "of": {"face": "(1 0 2)", "terminations": ["Te, with Ga2AlTe2 at 0.15 Å beneath it as cut", "Te, with CuGa2Te2 at 0.15 Å beneath it as cut"]}, "method": {"name": "r²SCAN+rVV10 on a slab, with HSE06 for the band edges that are marked so", "program": "dft", "known_error": "We haven't tested such a face's values against measurement."}, "notes": ["The surface stress is rough: in our test on one face of a metal, it went from 0.8 to 1.9 N/m with the mesh and the thickness.", "The cut breaks 4.0 Ga–Te (2.61 to 2.68 Å), 1.0 Al–Te (2.63 Å) and 1.0 Cu–Te (2.56 Å) bonds per nm², for the two new faces together.", "The slab's two sides differ, so its energy and stress are their means, and any pair of numbers is in the order of the terminations.", "The slab is bare and stoichiometric. A learned potential (PET-OMat) chose its cut and starting positions, from which r²SCAN+rVV10 relaxed it, with its middle held. A reconstruction may have been missed.", "The remaining notes are on the crystal's structure and ground state.", "The ground state's two gaps alone don't show whether spin–orbit coupling has inverted the bands.", "r²SCAN+rVV10 puts Cu's and Ag's filled d levels too high, so such a compound's gap is typically 0.6 to 1.1 eV too narrow, and can close.", "With spin–orbit coupling a gap in r²SCAN+rVV10 is usually too narrow, unless the bands are inverted, so it needn't be nearer the real one than the gap without."], "caution": "Some of these results are doubtful; see the notes after them.", "values": {"mean_surface_energy_J_per_m2": 0.57, "ionisation_energy_eV": null, "electron_affinity_eV": null, "mean_tensile_surface_stress_averaged_over_directions_N_per_m": 0.2, "outer_atoms_move_out_from_slab_middle_A": [{"Te": 0.02}, {"Te": -0.02}]}, "structure": {"cell": {"a": 5.908, "c": 11.949}, "sites": [["Cu", "1a", 0, 0, 0], ["Ga", "4m", 0, 0.5, 0.2434], ["Al", "1b", 0.5, 0.5, 0.5], ["Te", "4n", 0.2321, 0.2321, 0.3837], ["Te", "4n", 0.261, 0.261, 0.887]], "relaxed_in": "r²SCAN+rVV10", "starting_structure": "a calculated one, made by putting other elements into a structure from the Materials Project or the Crystallography Open Database and relaxing it with the learned potential PET-OMat", "slab": {"atoms": 70, "thickness_A": 21.0, "surface_cell": {"a": 5.91, "b": 16.8, "gamma": 90.0}}}, "ground_state": {"method": "r²SCAN+rVV10", "program": "dft", "energy_above_hull_meV_per_atom": 8, "magnetic_order": "none"}, "notes_on_the_results": {"notes": ["Once relaxed, the slab seems to have an electric field inside, which tilts its levels from one face to the other. So its levels are unreliable, and aren't given as values.", "The slab has next to no gap, because its faces have states of their own or charge passes between them. Moments or a larger reconstruction could open a gap and lower the energy.", "The values leave out spin–orbit coupling, which takes the crystal's gap from 0.51 to 0.33 eV, and can move both band edges. If it inverts the bands, the real face may have states that cross the gap."]}, "run_times": {"this_property": ["The learned potential PET-OMat, first guess at the structure, which DFT may not use (14 atoms): 11 s on 4 vCPUs (Intel Xeon).", "The learned potential PET-OMat, screening and relaxations of candidate slabs, 3 runs (at most 128 atoms): from 79 s (1 face) to 8.8 min (12 faces) on 16 vCPUs (AMD EPYC), summing to 11 min.", "r²SCAN+rVV10 relaxation in a fixed cell, 7 runs (cell with vacuum): from 31 s (28 atoms, 8 k-points, 5 steps) to 3.2 min (70 atoms, 21 k-points, 4 steps) on 16 vCPUs, summing to 11 min.", "r²SCAN+rVV10 single point, 12 runs: from 10 s (28 atoms, 6 k-points, cell with vacuum) to 8.6 min (70 atoms, 40 k-points, cell with vacuum) on 16 vCPUs, summing to 27 min.", "r²SCAN+rVV10 single point, 3 runs: from 65 s (14 atoms, 80 k-points) to 82 s (14 atoms, 105 k-points) on 4 vCPUs (Intel Xeon), summing to 3.6 min.", "r²SCAN+rVV10 single point with band energies, 3 runs (cell with vacuum): from 2.4 min (42 atoms, 15 k-points, bands at 18 k-points) to 11 min (70 atoms, 40 k-points, bands at 22 k-points) on 16 vCPUs (Intel Xeon), summing to 17 min.", "r²SCAN+rVV10 single point with band energies (14 atoms, 75 k-points, bands at 1 k-point): 39 s on 4 vCPUs (Intel Xeon).", "HSE06 single point with band energies (14 atoms, 75 k-points, bands at 4 k-points): 89 s on 16 vCPUs (Intel Xeon).", "HSE06 single point, 4 runs: from 37 s (14 atoms, 75 k-points) to 23 min (42 atoms, 8 k-points, cell with vacuum) on 16 vCPUs, summing to 28 min.", "Together these used 26 vCPU-hours.", "These runs were for 3 cuts of its faces together."]}}